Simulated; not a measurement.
{"formula": "Cs2HfI5Cl", "space_group": "I4mm", "property": "band gap", "method": {"name": "HSE06, without phonons or spin–orbit coupling, but for the values that name the coupling", "program": "dft", "known_error": "In our tests on 150 semiconductors to which it gave 1 to 4 eV, HSE06 missed the measured gap by 0.3 eV on average, and was up to about 1 eV too narrow in ionic ones."}, "notes": ["The change that spin–orbit coupling makes to the gap is from HSE06 made self-consistent with it.", "In our tests on 16 gaps under 4 eV, HSE06 with the coupling was 0.2 eV narrower than measured on average, and it can be 1 eV narrower in an ionic crystal.", "Coordinates of k are in the reciprocal axes of the conventional cell."], "structure": {"cell": {"a": 8.173, "c": 11.23}, "sites": [["Cs", "4b", 0, 0.5, 0], ["Hf", "2a", 0, 0, 0.2441], ["I", "2a", 0, 0, 0.4981], ["I", "8c", 0.2467, 0.2467, 0.25], ["Cl", "2a", 0, 0, 0.0293]], "relaxed_in": "r²SCAN+rVV10", "starting_structure": "a calculated one from the Alexandria database"}, "values": {"band_gap_eV": 2.98, "gap_type": "indirect, but nearly direct", "valence_top_at": "Γ", "conduction_bottom_at": "zone-boundary point k = (0, 0, 1)", "least_direct_gap_eV": 3.0, "least_direct_gap_at": "Γ", "band_gap_with_spin_orbit_eV": 2.7, "gap_type_with_spin_orbit": "direct, or nearly so", "least_direct_gap_with_spin_orbit_eV": 2.7}, "ground_state": {"method": "r²SCAN+rVV10", "program": "dft", "energy_above_hull_meV_per_atom": 11, "band_gap_eV": 2.37, "band_gap_with_spin_orbit_eV": 2.11, "magnetic_order": "none"}, "run_times": {"this_property": ["HSE06 single point with band energies (9 atoms, 3×3×3 k-mesh, bands at 5 k-points): 27 s on 16 vCPUs (Intel Xeon).", "HSE06 single point (9 atoms, 2×2×2 k-mesh): 21 s on 16 vCPUs (Intel Xeon).", "HSE06+SOC single point (9 atoms, 2×2×2 k-mesh): 55 s on 16 vCPUs (Intel Xeon).", "Together these used 27 vCPU-minutes."]}}